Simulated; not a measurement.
{"formula": "Gd(OH)S", "space_group": "P2_1/m", "property": "band gap", "method": {"name": "HSE06, without phonons or spin–orbit coupling", "program": "dft", "known_error": "In our tests on 150 semiconductors to which it gave 1 to 4 eV, HSE06 missed the measured gap by 0.3 eV on average, and was up to about 1 eV too narrow in ionic ones."}, "notes": ["Whether the gap is direct is judged in the zone of the magnetic cell, which is twice as large as the crystal's primitive cell and folds its bands.", "HSE06 with spin–orbit coupling isn't set up here for magnets.", "The remaining notes are on the crystal's structure and ground state.", "r²SCAN can choose the wrong magnetic order, or give one to a crystal that really has none."], "structure": {"cell": {"a": 5.504, "b": 3.983, "c": 6.416, "beta": 113.61}, "sites": [["Gd", "2e", 0.1498, 0.25, 0.2865], ["O", "2e", 0.8178, 0.25, 0.9101], ["H", "2e", 0.6356, 0.25, 0.8955], ["S", "2e", 0.6939, 0.25, 0.3697]], "relaxed_in": "r²SCAN", "starting_structure": "a calculated one, made by putting other elements into a structure from the Materials Project or the Crystallography Open Database and relaxing it with the learned potential PET-OMat"}, "values": {"band_gap_eV": 3.72, "gap_type": "indirect", "least_direct_gap_eV": 4.16, "band_gap_with_spin_orbit_eV": null}, "ground_state": {"method": "r²SCAN", "program": "dft", "energy_above_hull_meV_per_atom": 0, "band_gap_eV": 3.01, "magnetic_order": "antiferromagnetic"}, "run_times": {"this_property": ["HSE06 single point with band energies (16 atoms, 3×3×3 k-mesh, bands at 9 k-points, spin-polarised): 19 s on 16 vCPUs (AMD EPYC)."]}}